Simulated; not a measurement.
{"formula": "K2Te3", "space_group": "Pnma", "property": "phonon spectrum", "method": {"name": "harmonic phonons by finite displacements in r²SCAN+rVV10", "program": "The DFT code for the forces and phonopy 4.13 for the interpolation, with our own scripts for the force constants and sums", "known_error": "In our tests of r²SCAN on insulators without moments, the highest optical frequency at Γ, without any longitudinal shift, was typically 1.3% from the measured one (91 crystals) and the entropy at 298 K 1.2% (62), with nine in ten within about 6 and 4%, but one soft polar mode was 30% too low."}, "notes": ["The force constants are from frozen waves at 8 distinct wavevectors, on a superlattice that is at least 9 Å across.", "The LO–TO splitting is from Born charges and ε∞ found by perturbation theory with r²SCAN.", "The optical frequencies at Γ are without the shift of the longitudinal modes.", "On a superlattice under 10 Å across the displacements may be off by 5% or more, since it has few of the long waves on which they rest.", "The sums over the modes are given whether or not the crystal survives to each temperature, and leave out anharmonicity and thermal expansion.", "An instability between the calculated wavevectors could be missed, as could a weak one to a uniform strain.", "The Debye temperature is that of a Debye spectrum with the same mean frequency, and can lie far from the usual one, which rests on the sound waves.", "The dispersion's lines are in the reciprocal axes of the conventional cell, and run from Γ up to the wave that doubles the primitive cell. A point with * is interpolated, which is least sure for the lowest branches, and can make a real mode imaginary. At ζ = 0 the longitudinal modes have their shift for that direction. On a superlattice under 10 Å across, a low mode with * can be off by half or more, as one was in our test of HfVGe.", "Wavevectors q are in the reciprocal axes of the conventional cell.", "The values leave out spin–orbit coupling.", "The remaining notes are on the crystal's structure and ground state.", "Without spin–orbit coupling, a narrow gap in r²SCAN+rVV10 of a compound of Sb, Te, Hg or Tl can be too wide as well as too narrow."], "caution": "The crystal's structure or ground state is in some doubt; see the notes after the results.", "structure": {"cell": {"a": 15.983, "b": 10.077, "c": 4.569}, "sites": [["K", "8d", 0.1232, 0.0296, 0.2199], ["Te", "4c", 0.0169, 0.25, 0.696], ["Te", "4c", 0.2392, 0.25, 0.7915], ["Te", "4c", 0.3767, 0.25, 0.1882]], "relaxed_in": "r²SCAN+rVV10", "starting_structure": "a measured one from the Crystallography Open Database"}, "values": {"has_imaginary_modes": false, "highest_frequency_cm-1": 166, "optical_frequencies_at_gamma_cm-1": [31, 31, 32, 32, 37, 37, 42, 43, 44, 50, 52, 55, 56, 57, 62, 63, 63, 65, 72, 73, 75, 77, 77, 77, 77, 78, 79, 81, 82, 86, 86, 93, 94, 98, 106, 107, 110, 111, 111, 112, 115, 128, 134, 135, 136, 137, 137, 138, 140, 145, 145, 147, 151, 152, 153, 157, 160], "highest_longitudinal_frequency_at_gamma_cm-1": 166, "frequencies_at_zone_boundary_cm-1": {"q = (1/2, 0, 0)": [15, 15, 20, 20, 29, 29, 38, 38, 40, 40, 46, 46, 47, 47, 53, 53, 60, 60, 66, 66, 69, 69, 74, 74, 76, 76, 78, 78, 79, 79, 83, 83, 84, 84, 94, 94, 101, 101, 111, 111, 113, 113, 114, 114, 129, 129, 135, 135, 137, 137, 140, 140, 146, 146, 147, 147, 155, 155, 156, 156], "q = (0, 1/2, 0)": [22, 22, 24, 24, 34, 34, 34, 34, 44, 44, 47, 47, 50, 50, 51, 51, 58, 58, 60, 60, 68, 68, 71, 71, 73, 73, 79, 79, 81, 81, 84, 84, 87, 87, 90, 90, 107, 107, 108, 108, 110, 110, 113, 113, 129, 129, 132, 132, 141, 141, 143, 143, 144, 144, 151, 151, 155, 155, 164, 164], "q = (1/2, 1/2, 0)": [28, 28, 28, 28, 31, 31, 31, 31, 46, 46, 46, 46, 50, 50, 50, 50, 58, 58, 58, 58, 70, 70, 70, 70, 77, 77, 77, 77, 81, 81, 81, 81, 89, 89, 89, 89, 107, 107, 107, 107, 112, 112, 112, 112, 130, 130, 130, 130, 142, 142, 142, 142, 145, 145, 145, 145, 156, 156, 156, 156], "q = (0, 1/2, 1/2)": [40, 40, 40, 40, 44, 44, 48, 48, 49, 49, 51, 51, 53, 53, 54, 54, 60, 60, 62, 62, 69, 69, 69, 69, 73, 73, 74, 74, 77, 77, 83, 83, 91, 91, 96, 96, 110, 110, 111, 111, 118, 118, 120, 120, 128, 128, 129, 129, 136, 136, 140, 140, 142, 142, 142, 142, 155, 155, 159, 159], "q = (1/2, 0, 1/2)": [40, 40, 45, 45, 46, 46, 47, 47, 48, 48, 49, 49, 53, 53, 54, 54, 58, 58, 58, 58, 70, 70, 70, 70, 72, 72, 72, 72, 81, 81, 85, 85, 91, 91, 92, 92, 113, 113, 113, 113, 114, 114, 120, 120, 131, 131, 133, 133, 136, 136, 137, 137, 140, 140, 140, 140, 157, 157, 159, 159], "q = (0, 0, 1/2)": [41, 41, 42, 42, 44, 44, 47, 47, 49, 49, 49, 49, 54, 54, 56, 56, 56, 56, 60, 60, 67, 67, 70, 70, 72, 72, 73, 73, 83, 83, 85, 85, 91, 91, 92, 92, 112, 112, 113, 113, 115, 115, 120, 120, 131, 131, 133, 133, 136, 136, 136, 136, 138, 138, 142, 142, 156, 156, 161, 161], "q = (1/2, 1/2, 1/2)": [42, 42, 42, 42, 44, 44, 44, 44, 50, 50, 50, 50, 56, 56, 56, 56, 60, 60, 60, 60, 68, 68, 68, 68, 74, 74, 74, 74, 80, 80, 80, 80, 93, 93, 93, 93, 111, 111, 111, 111, 119, 119, 119, 119, 128, 128, 128, 128, 140, 140, 140, 140, 141, 141, 141, 141, 157, 157, 157, 157]}, "dispersion_cm-1": {"(ζ, 0, 0)": {"ζ = 0": [0, 0, 0, 31, 32, 32, 32, 37, 37, 42, 43, 44, 51, 52, 55, 56, 57, 62, 63, 63, 65, 73, 75, 77, 77, 77, 77, 78, 78, 79, 81, 82, 86, 86, 93, 94, 98, 106, 107, 110, 111, 111, 115, 115, 128, 134, 135, 136, 137, 137, 138, 140, 145, 145, 147, 151, 152, 157, 157, 160], "ζ = 1/4*": [7, 10, 15, 23, 28, 35, 37, 39, 39, 40, 43, 43, 49, 51, 53, 55, 57, 61, 65, 65, 66, 73, 73, 75, 76, 77, 78, 78, 79, 80, 81, 81, 85, 85, 94, 94, 99, 103, 110, 111, 111, 112, 115, 115, 128, 132, 135, 136, 137, 137, 139, 140, 144, 146, 147, 152, 153, 154, 157, 158], "ζ = 1/2": [15, 15, 20, 20, 29, 29, 38, 38, 40, 40, 46, 46, 47, 47, 53, 53, 60, 60, 66, 66, 69, 69, 74, 74, 76, 76, 78, 78, 79, 79, 83, 83, 84, 84, 94, 94, 101, 101, 111, 111, 113, 113, 114, 114, 129, 129, 135, 135, 137, 137, 140, 140, 146, 146, 147, 147, 155, 155, 156, 156]}, "(0, ζ, 0)": {"ζ = 0": [0, 0, 0, 31, 31, 32, 32, 37, 37, 42, 43, 44, 51, 52, 55, 56, 57, 62, 63, 63, 65, 72, 73, 75, 77, 77, 77, 77, 78, 79, 81, 81, 86, 86, 93, 94, 99, 106, 107, 110, 111, 111, 112, 115, 128, 134, 135, 136, 137, 137, 138, 145, 145, 147, 151, 152, 153, 157, 160, 166], "ζ = 1/4*": [12, 13, 23, 29, 31, 33, 34, 34, 36, 43, 44, 45, 52, 53, 54, 54, 58, 58, 62, 62, 65, 71, 73, 74, 74, 75, 77, 79, 80, 80, 81, 84, 86, 87, 91, 93, 103, 106, 107, 110, 111, 111, 111, 114, 128, 132, 132, 133, 139, 139, 140, 144, 145, 146, 151, 151, 154, 156, 161, 165], "ζ = 1/2": [22, 22, 24, 24, 34, 34, 34, 34, 44, 44, 47, 47, 50, 50, 51, 51, 58, 58, 60, 60, 68, 68, 71, 71, 73, 73, 79, 79, 81, 81, 84, 84, 87, 87, 90, 90, 107, 107, 108, 108, 110, 110, 113, 113, 129, 129, 132, 132, 141, 141, 143, 143, 144, 144, 151, 151, 155, 155, 164, 164]}, "(0, 0, ζ)": {"ζ = 0": [0, 0, 0, 31, 31, 32, 32, 37, 37, 42, 43, 44, 51, 52, 55, 56, 57, 62, 63, 63, 72, 73, 73, 75, 77, 77, 77, 78, 79, 81, 81, 81, 86, 88, 93, 94, 98, 106, 107, 110, 111, 112, 115, 119, 128, 134, 135, 137, 137, 138, 140, 142, 145, 147, 151, 151, 153, 155, 157, 160], "ζ = 1/4*": [25, 28, 28, 34, 37, 39, 41, 42, 44, 45, 48, 49, 53, 54, 54, 59, 62, 64, 64, 66, 66, 68, 69, 73, 74, 76, 76, 76, 77, 81, 82, 85, 89, 92, 94, 95, 109, 109, 111, 112, 113, 114, 116, 118, 130, 132, 133, 135, 135, 136, 138, 139, 144, 144, 148, 150, 152, 152, 158, 159], "ζ = 1/2": [41, 41, 42, 42, 44, 44, 47, 47, 49, 49, 49, 49, 54, 54, 56, 56, 56, 56, 60, 60, 67, 67, 70, 70, 72, 72, 73, 73, 83, 83, 85, 85, 91, 91, 92, 92, 112, 112, 113, 113, 115, 115, 120, 120, 131, 131, 133, 133, 136, 136, 136, 136, 138, 138, 142, 142, 156, 156, 161, 161]}}, "density_of_states": {"bin_width_cm-1": 10, "percent_of_modes": [0, 1, 2, 6, 10, 9, 9, 11, 7, 5, 3, 11, 3, 8, 8, 7, 0]}, "mean_frequency_cm-1": 90, "mean_frequency_by_element_cm-1": {"K": 103, "Te": 81}, "debye_temperature_of_the_mean_frequency_K": 172, "widest_gap_cm-1": 7, "branch_groups": [{"branches": 44, "range_cm-1": [0, 120], "kinetic_energy_percent": {"Te": 62, "K": 38}}, {"branches": 16, "range_cm-1": [127, 166], "kinetic_energy_percent": {"Te": 54, "K": 46}}], "zero_point_energy_meV_per_atom": 16.7, "vibrational_free_energy_meV_per_atom": {"50 K": 15, "100 K": 6, "200 K": -28, "298 K": -73, "600 K": -256, "1000 K": -559}, "vibrational_entropy_J_per_K_mol_atoms": {"50 K": 10.5, "100 K": 23.4, "200 K": 39.3, "298 K": 48.9, "600 K": 66.2, "1000 K": 78.9}, "isochoric_heat_capacity_J_per_K_mol_atoms": {"50 K": 14.9, "100 K": 21.4, "200 K": 24.0, "298 K": 24.5, "600 K": 24.8, "1000 K": 24.9}, "isochoric_specific_heat_at_298_K_J_per_g_K": 0.266, "mean_on_site_force_constant_N_per_m": {"K": 27, "Te": 62}, "rms_displacement_along_one_axis_at_298_K_Å": {"K": 0.178, "Te": 0.15}, "rms_displacement_along_one_axis_at_0_K_Å": {"K": 0.07, "Te": 0.047}, "rms_displacement_by_axis_at_298_K_Å": {"K": {"a": 0.193, "b": 0.15, "c": 0.187}, "Te": {"a": 0.138, "b": 0.15, "c": 0.162}}}, "ground_state": {"method": "r²SCAN+rVV10", "program": "dft", "energy_above_hull_meV_per_atom": 0, "magnetic_order": "none"}, "notes_on_the_results": {"notes": ["The zone's boundary is listed only where a wave doubles the cell. The softest mode there has 83% of its kinetic energy on Te and 17% on K, and moves the atoms mostly along b.", "The remaining notes are on the crystal's structure and ground state.", "Learned potentials relaxed some other structures of this formula and put them higher, and DFT didn't calculate them, so one may still be lower."]}, "run_times": {"this_property": ["r²SCAN+rVV10 single point, 78 runs: from 26 s (20 atoms, 96 k-points) to 3.7 min (40 atoms, 48 k-points) on 16 vCPUs, summing to 2.5 h.", "r²SCAN DFPT permittivity and Born charges with their ground state (20 atoms, 36 k-points, 312-point k-mesh for the density and further k-points of its own for the field's response): 10 min on 16 vCPUs (AMD EPYC).", "phonopy, phonon spectrum and thermal properties from given force constants (20 atoms): 5 s on 4 vCPUs (Intel Xeon).", "phonopy, phonon density of states from given force constants (20 atoms): 2 s on 4 vCPUs (Intel Xeon).", "phonopy, phonon dispersion from given force constants (20 atoms): 2 s on 4 vCPUs (Intel Xeon).", "Together these used 42 vCPU-hours."]}}